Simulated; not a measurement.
{"formula": "CeHO", "space_group": "R-3m", "property": "orbital make-up of the electronic states", "method": {"name": "r²SCAN, with Löwdin's projections of the states", "program": "our DFT code", "known_error": "In our tests on 61 crystals, our DFT code and VASP agreed within 0.05 eV on a centre and 1 point on a share nine times in ten, but another choice of orbitals often changes a share by 10 to 60% of itself, and typically moves a centre by 0.1 eV, or by 0.3 for an early metal's d and 0.7 for a metal's p."}, "notes": ["Our DFT code projects the states on free atoms' orbitals, made orthogonal by Löwdin's method, and our own script averages over energy, so counts and shares are approximate.", "A shell's centre is the mean energy of the middle 80% of its filled states, over all its element's atoms, and its marks are the means around their 10% and 90% points. Its count includes its share of the bonds, so a formally empty shell has one too.", "What a shell has below the lowest energy that is counted, as in the 2s bands of N, O and F, is left out, so its count can be short.", "Energies are from the valence-band top, and states are counted down to −12 eV. A shell may have gaps between its marks, so its centre is a mean and needn't be a level. Weight in a distant band can pull a mark far out, and the centre too.", "The shares of the highest filled and the lowest empty state are means over any states that are degenerate with them. Those within 0.3 eV can differ, since a flatter band nearby can outweigh that state.", "The rest of the states lies in shells that aren't named, such as most elements' outer s, or in no orbital, as between the atoms. Most metals' empty p shells aren't projected on, so their neighbours' counts and shares take in part of that weight.", "The d shell of Ce is wide enough to take in part of the neighbours' states, so its weight in the filled states can be too high.", "These states are calculated without spin–orbit coupling, which would split Ce 4f.", "The remaining notes are on the crystal's structure and ground state.", "r²SCAN leaves the 4f electron of trivalent Ce at the Fermi level, which can make an insulator a metal. A partly filled 4f shell has several states in r²SCAN, and a calculation can end in one that is up to 0.1 eV per atom above the lowest.", "Beside the open 4f shell of trivalent Ce, Eu or Yb, the gap in r²SCAN usually opens at the 4f levels, and was 4 to 8 times too narrow in our tests on five oxides.", "r²SCAN can choose the wrong magnetic order, or give one to a crystal that really has none."], "caution": "The crystal's structure or ground state is in some doubt; see the notes after the results.", "values": {"filled_shells": {"Ce 5d": {"electrons_per_atom": 1.3, "centre_eV": -4.95, "lower_mark_eV": -5.8, "upper_mark_eV": -3.3}, "Ce 4f": {"electrons_per_atom": 1.2, "centre_eV": -0.64, "lower_mark_eV": -4.2, "upper_mark_eV": -0.1}, "O 2p": {"electrons_per_atom": 4.7, "centre_eV": -4.89, "lower_mark_eV": -5.7, "upper_mark_eV": -3.8}, "H 1s": {"electrons_per_atom": 1.2, "centre_eV": -4.0, "lower_mark_eV": -5.7, "upper_mark_eV": -3.1}}, "shares_within_0.3_eV_of_the_valence_band_top_percent": {"Ce 4f": 93, "Ce 5d": 4, "O 2p": 1, "the rest": 1}, "shares_within_0.3_eV_of_the_conduction_band_bottom_percent": {"Ce 4f": 62, "Ce 5d": 32, "O 2p": 3, "the rest": 3}, "shares_of_the_highest_filled_state_percent": {"Ce 4f": 96, "Ce 5d": 2, "O 2p": 2, "H 1s": 1}, "shares_of_the_lowest_empty_state_percent": {"Ce 4f": 63, "Ce 5d": 29, "O 2p": 6, "the rest": 3}}, "structure": {"cell": {"a": 3.966, "c": 19.704}, "sites": [["Ce", "6c", 0, 0, 0.2433], ["O", "6c", 0, 0, 0.1207], ["H", "6c", 0, 0, 0.37]], "relaxed_in": "r²SCAN", "starting_structure": "a calculated one, made by putting other elements into a structure from the Materials Project or the Crystallography Open Database and relaxing it with the learned potential PET-OMat"}, "ground_state": {"method": "r²SCAN", "program": "our DFT code", "energy_above_hull_meV_per_atom": 18, "magnetic_order": "antiferromagnetic", "kind_of_order_is_decided_in_this_method": false}, "notes_on_the_results": {"notes": ["The remaining notes are on the crystal's structure and ground state.", "The crystal lies 18 meV per atom above another structure of this formula, one built by analogy with a form of NdOH, in space group P4/nmm.", "The magnetic order is undecided, since the states that were compared may fill their orbitals differently.", "In its magnetic order, a distortion strains the crystal by up to 0.9% and shifts atoms by up to 0.02 Å, which is averaged out in the structure that is given."]}, "run_times": {"this_property": ["Our DFT code, r²SCAN single point with density of states (12 atoms, 200 k-points, 1,134-point k-mesh for the density of states, spin-polarised): 72 s on 16 vCPUs (Intel Xeon)."]}}